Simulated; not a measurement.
{"formula": "Mn3Sn3Te2O16", "space_group": "Cm", "property": "band gap", "method": {"name": "HSE06, without phonons or spin–orbit coupling, but for the values that name the coupling", "program": "dft", "known_error": "In our tests on 44 magnetic insulators of 3d metals, HSE06 missed the measured gap, mostly an edge of absorption, by 0.7 eV on average, and was usually too wide."}, "notes": ["The least direct gap is taken within one spin.", "HSE06's band edges were sought on its k-mesh, at points where the ground state's bands lie at or near their edges, and where its own levels pointed to a narrower gap. So a place that symmetry doesn't fix is usually taken from those bands, and is only rough.", "HSE06 can hold up moments and open a false gap in a compound that is really a metal, as many with one d electron or a mixed valence are.", "That is with the moments along c, and is only an estimate, since a magnet's band edges may be other states in the two methods.", "Coordinates of k are in the reciprocal axes of the conventional cell.", "The remaining notes are on the crystal's structure and ground state.", "r²SCAN+U can choose the wrong magnetic order, or give one to a crystal that really has none."], "caution": "The crystal's structure or ground state is in some doubt; see the notes after the results.", "values": {"band_gap_eV": 1.44, "gap_type": "indirect", "valence_top_at": "near k = (0, 0.21, 0.43)", "conduction_bottom_at": "Γ", "least_direct_gap_eV": 1.48, "least_direct_gap_at": "Γ", "band_gap_with_spin_orbit_eV": 1.44, "sizes_of_the_largest_moments_within_atomic_spheres_μB": {"Mn": 4.17}}, "structure": {"cell": {"a": 10.96, "b": 6.11, "c": 9.199, "beta": 91.77}, "sites": [["Mn", "2a", 0, 0, 0], ["Mn", "4b", 0.08, 0.2531, 0.4977], ["Sn", "2a", 0.3331, 0, 0.5047], ["Sn", "4b", 0.254, 0.2526, 0.0009], ["Te", "2a", 0.5042, 0, 0.7779], ["Te", "2a", 0.8388, 0, 0.285], ["O", "2a", 0.1618, 0, 0.5824], ["O", "2a", 0.1752, 0, 0.0943], ["O", "2a", 0.3536, 0, 0.8978], ["O", "2a", 0.5004, 0, 0.4053], ["O", "2a", 0.6344, 0, 0.6341], ["O", "2a", 0.6945, 0, 0.1479], ["O", "2a", 0.8254, 0, 0.8904], ["O", "2a", 0.9913, 0, 0.3971], ["O", "4b", 0.0819, 0.2733, 0.8904], ["O", "4b", 0.2621, 0.2739, 0.3975], ["O", "4b", 0.4, 0.2829, 0.1532], ["O", "4b", 0.4249, 0.2128, 0.6516]], "relaxed_in": "r²SCAN+U (U = 1.7 eV on Mn)", "starting_structure": "a calculated one from the Alexandria database"}, "ground_state": {"method": "r²SCAN+U", "program": "dft", "energy_above_hull_meV_per_atom": 140, "band_gap_eV": 0.3, "band_gap_with_spin_orbit_eV": 0.3, "magnetic_order": "ferrimagnetic", "kind_of_order_is_decided_in_this_method": false}, "notes_on_the_results": {"notes": ["Both edges belong to the majority spin.", "Spin–orbit coupling doesn't change the gap in r²SCAN+U on this structure, and so is taken not to change HSE06's.", "The coupling changes the ground state's gap by at most a third, and on average narrows its direct gaps by under a third of the least one, so the bands are taken not to be inverted by it.", "The remaining notes are on the crystal's structure and ground state.", "The magnetic order is undecided, since the lowest states are too close to rank with confidence."]}, "run_times": {"this_property": ["HSE06 single point with band energies, 2 runs (24 atoms, 32 k-points, spin-polarised): 1.8 min (bands at 7 k-points) and 1.9 min (bands at 6 k-points) on 16 vCPUs (AMD EPYC)."]}}